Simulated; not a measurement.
{"formula": "Ce2ZrSe5", "space_group": "Pnma", "property": "refractive index and optical absorption", "method": {"name": "r²SCAN by independent particles, moved to HSE06's gap, without excitons, local fields, phonons or spin–orbit coupling", "program": "dft", "known_error": "We have no test on magnets, and in our tests on 54 other crystals with direct gaps over 1.2 eV, it missed the refractive index measured below the gap by 3% on average."}, "notes": ["Spin–orbit coupling, which is left out, splits a partly filled f shell, and may change the gap and this spectrum markedly.", "The onsets share the error of HSE06's gap. We have no test on such magnets, and in our tests on 44 magnetic insulators of 3d metals HSE06 missed the measured gap by 0.7 eV on average.", "The remaining notes are on the crystal's structure and ground state.", "r²SCAN leaves the 4f electron of trivalent Ce at the Fermi level, which can make an insulator a metal. A partly filled 4f shell has several states in r²SCAN, and a calculation can end in one that is up to 0.1 eV per atom above the lowest.", "Beside the open 4f shell of trivalent Ce, Eu or Yb, the gap in r²SCAN usually opens at the 4f levels, and was 4 to 8 times too narrow in our tests on five oxides.", "r²SCAN can choose the wrong magnetic order, or give one to a crystal that really has none."], "caution": "Some of these results are doubtful; see the notes after them.", "structure": {"cell": {"a": 12.179, "b": 8.417, "c": 7.762}, "sites": [["Ce", "8d", 0.1763, 0.0011, 0.0364], ["Zr", "4c", 0.4919, 0.25, 0.0774], ["Se", "4c", 0.207, 0.25, 0.3231], ["Se", "4c", 0.3153, 0.25, 0.8457], ["Se", "4c", 0.4948, 0.25, 0.4463], ["Se", "8d", 0.0837, 0.0369, 0.6678]], "relaxed_in": "r²SCAN", "starting_structure": "a calculated one from the Materials Project"}, "values": {"refractive_index_at_long_wavelengths": 2.98, "electronic_permittivity": 8.91, "refractive_index_at_589_nm": 3.35, "refractive_index_at_589_nm_by_polarisation": {"along a": 3.3, "along b": 3.44, "along c": 3.31}, "birefringence_at_long_wavelengths": 0.119, "birefringence_at_589_nm": 0.133, "abbe_number": null, "onset_of_direct_absorption_at_1_per_μm_eV": 1.47, "onset_above_band_gap_eV": 0.13, "onset_of_direct_absorption_at_10_per_μm_eV": 2.66, "direct_absorption_at_589_nm_per_μm": 2.0, "efficiency_of_an_ideal_solar_cell_0.5_μm_thick_by_direct_absorption_percent": 28.5}, "ground_state": {"method": "r²SCAN", "program": "dft", "energy_above_hull_meV_per_atom": 0, "magnetic_order": "ferromagnetic", "kind_of_order_is_decided_in_this_method": false}, "notes_on_the_results": {"notes": ["Every transition is moved up by 0.78 eV, which makes the least direct gap 1.34 eV, as in HSE06. That is also its band gap.", "The transition across r²SCAN's least direct gap, at Γ, is weak: its Kane energy 2|p|²/m is 0.12 eV, as a mean over polarisations (0.00 along a, 0.35 along b and 0.00 along c). The first transition at that point whose mean Kane energy is 1 eV or more lies 0.90 eV higher.", "Some polarisation reaches 1 per μm at 1.36 eV, and at 1.58 eV all of them do, a spread of 0.22 eV. By axis, it is first reached at 1.56 eV along a, 1.36 eV along b and 1.58 eV along c.", "Up to 8 eV, the mean ε₂, smoothed by 0.1 eV, has peaks of 1.2 at 1.7 eV and 12 at 5.5 eV.", "Light of 589 nm lies above the direct gap, so the index there is the real part of a complex one, which we haven't tested and which can change fast with the wavelength. The mean index rises by 0.3761 from 656 to 486 nm, for an Abbe number of 6.3, which doesn't count, since the crystal absorbs at or near those wavelengths.", "Sunlight (AM1.5G) offers 35.0 mA/cm² above the band gap of 1.34 eV, of which a film 500 nm thick on a mirror, with no reflection at its front, absorbs 29.8. With only the radiative loss of a perfect absorber with that gap, a film's efficiency would be 28.5%. That is as uncertain as the absorption near the edge.", "The shift exceeds the gap that it corrects, so the strength of the absorption near the edge is uncertain. Where that absorption is strong, the index is uncertain too, even at long wavelengths. In a magnet one shift for all transitions is crude, and those within an ion's own shell, which colour many such crystals, are missing. r²SCAN misplaces the f levels of Ce, so the transitions from or to them are unreliable.", "The remaining notes are on the crystal's structure and ground state.", "The magnetic order is undecided, since the lowest states are too close to rank with confidence.", "The gap depends on the order: in r²SCAN and on the same k-points, another state, with opposed spins and no net moment, has a gap that is 0.14 eV wider."]}, "run_times": {"this_property": ["HSE06 single point with band energies (32 atoms, 8 k-points, bands at 5 k-points, spin-polarised): 52 min on 32 vCPUs (AMD EPYC).", "r²SCAN single point with independent-particle optics, with its SCF unconverged, 4 runs (32 atoms, 64 k-points, spin-polarised): from 12 min (1 k-point for the optics, 164 empty bands) to 28 min (261 empty bands) on 16 vCPUs (AMD EPYC), summing to 82 min.", "r²SCAN single point with independent-particle optics, 2 runs (32 atoms, 64 k-points, spin-polarised): 32 min (1 k-point for the optics, 164 empty bands) and 94 min (261 empty bands, k·p interpolation between the k-points) on 32 vCPUs (Intel Xeon).", "Together these used 117 vCPU-hours."]}}